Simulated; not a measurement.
{"formula": "TaRuAs", "space_group": "F-43m", "property": "point defect", "of": {"defect": "As vacancy"}, "method": {"name": "DD-RSH-CAM supercell at one k-point, with the atoms held where r²SCAN left them after a search in PBEsol, and corrected for its size", "program": "VASP 6.6.1, with our DFT code for the band gap and the permittivities, and pydefect 0.10.1 for the correction"}, "notes": ["Each charge's spin was chosen at a k-point that splits degenerate levels, and in PBEsol unless another came close there, so a higher one may be the true one."], "caution": "Some of these results are doubtful; see the notes after them.", "values": {"host_band_gap_eV": 1.12, "stable_charges": [1, 0, -1, -2, -3], "transition_levels": [{"charges": "+1/0", "above_valence_band_eV": 0.63, "below_conduction_band_eV": 0.49}, {"charges": "0/-1", "above_valence_band_eV": 0.74, "below_conduction_band_eV": 0.38}, {"charges": "-1/-2", "above_valence_band_eV": 0.94, "below_conduction_band_eV": 0.17}, {"charges": "-2/-3", "above_valence_band_eV": 1.04, "below_conduction_band_eV": 0.07}]}, "structure": {"cell": {"a": 5.934}, "sites": [["Ta", "4a", 0, 0, 0], ["Ru", "4c", 0.25, 0.25, 0.25], ["As", "4b", 0.5, 0.5, 0.5]], "relaxed_in": "r²SCAN", "starting_structure": "a calculated one from the Alexandria database"}, "ground_state": {"method": "r²SCAN", "program": "our DFT code", "energy_above_hull_meV_per_atom": 0, "magnetic_order": "none"}, "notes_on_the_results": {"notes": ["Charges from +3 to −3 were calculated, in a supercell of 48 atoms whose images lie 10.3 Å apart. There, at one mean-value k-point, away from Γ, VASP relaxed 17 defect structures with PBEsol, and then, with r²SCAN, the best at each charge that the defect held. A relaxation stops, often at its first step in the second functional, once it is predicted to gain under 4 meV more in the first or 8 meV in the second, and that gain is counted. One that runs out of steps may have up to 50 meV left. The size correction (after Kumagai and Oba) uses a static permittivity of 29.", "VASP then ran DD-RSH-CAM on five of the defect's structures and on the perfect cell, with the atoms held. Those are the states that were stable in r²SCAN or might become so, and the hybrid hasn't tested any other charge. The valence-band top is the perfect cell's highest level, moved by r²SCAN's step from its k-point to the true top, and the gap of 1.1 eV is DD-RSH-CAM's by our DFT code. These values leave out spin–orbit coupling, which narrows the ground state's gap by 0.02 eV. DD-RSH-CAM's share of exact exchange falls from 100% at short range to 6% at long range, which is the inverse of the crystal's electronic permittivity, and is half way between at 0.3 Å. Where a band edge is made of d levels whose shell isn't full, DD-RSH-CAM's gap can be far too wide: by 1 to 3 eV in the monoxides from MnO to NiO (Liu et al., 2020, J. Phys.: Condens. Matter 32, 015502). In our tests it is 0.7 eV too wide in TiO₂, whose shell is empty, and in LiCoO₂, whose cobalt has no moment, it is 6.5 eV where HSE06 gives 4.2.", "As the Fermi level rises through the gap, the defect's charge goes from +1 to 0, then −1, then −2, then −3. (+1/0) lies 0.63 eV above the valence-band top and 0.49 eV below the conduction-band bottom. (0/−1) lies 0.74 eV above the valence-band top and 0.38 eV below the conduction-band bottom. (−1/−2) lies 0.94 eV above the valence-band top and 0.17 eV below the conduction-band bottom. (−2/−3) lies 1.04 eV above the valence-band top and 0.07 eV below the conduction-band bottom.", "Counting from the valence-band top, the study from r²SCAN's energies, in HSE06's gap of 1.3 eV, has (+1/0) at 0.74 eV; (0/−1) at 0.85 eV; (−1/−2) at 1.04 eV; (−2/−3) at 1.16 eV. That puts (+1/0) 0.59 eV, (0/−1) 0.48 eV, (−1/−2) 0.28 eV and (−2/−3) 0.17 eV below HSE06's conduction-band bottom.", "At a charge of +1, its 4 nearest Ru (at first 2.57 Å away) move about 0.1 Å inwards, and its 6 nearest Ta (at first 2.97 Å away) move about 0.05 Å outwards. At a charge of 0, with one unpaired electron and 62% of the atoms' spin on six Ta, its 4 nearest Ru (at first 2.57 Å away) move about 0.05 Å inwards, and its 6 nearest Ta (at first 2.97 Å away) move about 0.05 Å outwards. At a charge of −1, its 4 nearest Ru (at first 2.57 Å away) move by under 0.05 Å on average, and its 6 nearest Ta (at first 2.97 Å away) move by under 0.05 Å on average. At a charge of −2, with one unpaired electron and 62% of the atoms' spin on five Ta, its 4 nearest Ru (at first 2.57 Å away) move about 0.05 Å outwards, and its 6 nearest Ta (at first 2.97 Å away) move by under 0.05 Å on average. At a charge of −3, with two unpaired electrons and 66% of the atoms' spin on six Ta, its 4 nearest Ru (at first 2.57 Å away) move about 0.05 Å outwards, and its 6 nearest Ta (at first 2.97 Å away) move about 0.05 Å inwards.", "That near the conduction-band bottom, and at so high a charge, (−1/−2) and (−2/−3) may not lie in the gap at all, given the error of the correction for the cell's size.", "In r²SCAN another spin lay about as low at a charge of −1 and −2. The hybrid wasn't run with that spin, so such a charge may be more stable than it seems here.", "The charges 0, −1 and −2 are stable by 0.10 eV at most, which is within this method's error, so they may not all be stable.", "The remaining notes are on the crystal's structure and ground state.", "At its size, the gap in r²SCAN is typically 20 to 40% too narrow, by our tests, and can be under half the real one."], "on_the_method": {"known_error": "This sort of defect wasn't checked systematically, but donors' levels deeper than 0.1 eV were 0.4 eV from measured ones on average, and anion vacancies' 0.2 eV."}}, "run_times": {"this_property": ["Our DFT code, r²SCAN DFPT permittivity and Born charges with their ground state (3 atoms, 432 k-points, further k-points of its own for the field's response): 14 s on 4 vCPUs (AMD EPYC).", "Our DFT code, RPA@r²SCAN dielectric matrix at one q-point with its ground state (3 atoms, 2×2×2 k-mesh, 469 empty bands, 150 eV screening cutoff): 5 s on 4 vCPUs (Intel Xeon).", "Our DFT code, DD-RSH-CAM single point (3 atoms, 7×7×7 k-mesh): 14 s on 16 vCPUs (AMD EPYC).", "Our DFT code, DD-RSH-CAM's screened stand-in single point with band energies (3 atoms, 7×7×7 k-mesh, bands at 4 k-points): 30 s on 16 vCPUs (AMD EPYC).", "Our DFT code, r²SCAN single point (3 atoms, 6×6×6 k-mesh): 5 s on 4 vCPUs (Intel Xeon).", "Our DFT code, HSE06 single point with band energies (3 atoms, 7×7×7 k-mesh, bands at 4 k-points): 38 s on 16 vCPUs (AMD EPYC).", "Our DFT code, r²SCAN single point with band energies (3 atoms, 7×7×7 k-mesh, bands at 4 k-points): 4 s on 4 vCPUs (AMD EPYC).", "Our DFT code, r²SCAN DFPT Γ-point phonons, permittivity and Born charges with their ground state (3 atoms, 432 k-points, further k-points of its own for the field's response): 23 s on 4 vCPUs (AMD EPYC).", "pydefect, finite-size charge corrections, 25 runs: 1 to 5 s each on 4 vCPUs, summing to 60 s.", "Its runs, timed or not, include those on the perfect crystal, and the semilocal search for the defect's structures."]}}